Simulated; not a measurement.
{"formula": "Y4SeS5", "space_group": "Immm", "property": "effective masses", "method": {"name": "r²SCAN+rVV10 without spin–orbit coupling or phonons, as the bare bands' conductivity masses, averaged over each edge's carriers at 300 K", "program": "The DFT code and BoltzTraP2 26.3.1", "known_error": "In our tests against HSE06 with spin–orbit coupling, r²SCAN's mean masses were 8% off for the electrons of 12 semiconductors and 13% off for the holes of nine, which were mostly too light."}, "notes": ["A carrier's mass is the harmonic mean over directions.", "The distance to the next band is the least at one k-point, among the states within 0.1 eV of the edge.", "Values are capped at 50 mₑ. A heavier mass is only rough, and the interpolation's noise can make it far too light.", "Coordinates of k are in the reciprocal axes of the conventional cell."], "caution": "Some of these results are doubtful; see the notes after them.", "structure": {"cell": {"a": 4.047, "b": 7.531, "c": 16.096}, "sites": [["Y", "4g", 0, 0.2385, 0], ["Y", "4i", 0, 0, 0.2893], ["Se", "2c", 0.5, 0.5, 0], ["S", "2b", 0, 0.5, 0.5], ["S", "8l", 0, 0.2632, 0.1659]], "relaxed_in": "r²SCAN+rVV10", "starting_structure": "a calculated one from the Alexandria database"}, "values": {"electron_mass_mₑ": 0.36, "electron_masses_by_direction_mₑ": {"along a": 0.23, "along b": 0.25, "along c": "over 50"}, "electron_density_of_states_mass_mₑ": 1.0, "effective_density_of_conduction_states_at_300_K_per_cm3": 2.5e+19, "conduction_bottom_at": "zone-boundary point k = (0, 0, 1)", "distance_to_the_next_conduction_band_eV": 2.3, "hole_mass_mₑ": 0.67, "hole_masses_by_direction_mₑ": {"along c": 0.33, "along a": 0.79, "along b": 5.5}, "hole_density_of_states_mass_mₑ": 1.5, "effective_density_of_valence_states_at_300_K_per_cm3": 4.4e+19, "valence_top_at": "near k = (0, 0.23, 0.01)", "distance_to_the_next_valence_band_eV": 0.25}, "ground_state": {"method": "r²SCAN+rVV10", "program": "dft", "energy_above_hull_meV_per_atom": 64, "magnetic_order": "none"}, "notes_on_the_results": {"notes": ["Electrons, whose edge lies at the zone-boundary point k = (0, 0, 1): 0.23 mₑ along a, 0.25 along b and 180 along c, with a harmonic mean of 0.36. Their density-of-states mass, with all bands and valleys, is 1.00 mₑ. At the edge's own wavevector, the next band lies 2.39 eV higher. Among the states within 0.1 eV of the edge, that vertical distance falls to about 2.30 eV.", "HSE06 puts the valence top at Γ, so the holes' masses may differ from these.", "With spin–orbit coupling the valence top is at Γ, so the holes' masses may differ from these.", "The remaining notes are on the crystal's structure and ground state.", "The crystal's relaxation moved far from the starting structure.", "The crystal's relaxation began in space group C2/m with 10 atoms in the primitive cell, and ended within 0.03 Å of the higher symmetry of space group Immm.", "At its size, the gap in r²SCAN+rVV10 is typically 20 to 40% too narrow, by our tests, and can be under half the real one."]}, "run_times": {"this_property": ["r²SCAN+rVV10 single point with band energies, 5 runs (10 atoms, 96 k-points): from 10 s (bands at 69 k-points) to 19 s (bands at 320 k-points) on 16 vCPUs (AMD EPYC), summing to 76 s.", "r²SCAN+rVV10 single point with band energies (10 atoms, 96 k-points, bands at 2 k-points): 13 s on 4 vCPUs (AMD EPYC).", "BoltzTraP2, band interpolation and Boltzmann transport (10 atoms, 4 bands, 582 irreducible k-points): 5 s on 4 vCPUs (AMD EPYC).", "Together these used 21 vCPU-minutes."]}}